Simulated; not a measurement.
{"formula": "KSi", "space_group": "I4_1/acd", "property": "infrared spectrum", "method": {"name": "r²SCAN, from the harmonic vibrations at Γ and the Born charges", "program": "dft", "known_error": "In our tests of r²SCAN on 200 measured infrared and Raman lines of 41 crystals, half of the frequencies were within 1.6% and nine in ten within 7%, soft ones worst, but no intensity was compared with a measurement."}, "notes": ["By symmetry, the optical modes are 5A1g + 6B1g + 6B2g + 12Eg, seen in Raman spectra alone; 6A2u + 11Eu, seen in infrared spectra alone; and 5A1u + 7A2g + 6B1u + 6B2u, seen in neither.", "Only a few kinds of bond are examined in naming a mode's motion, so it may also stretch others.", "The lines are at their harmonic, transverse frequencies. Stability away from Γ wasn't calculated. Intensities are areas, averaged over directions and for a mole of the formula as it's written. A relative one has the largest as 100, and is null where symmetry forbids the line. Brackets give the direction of the field that is absorbed. Only the main shares of the kinetic energy are given.", "The remaining notes are on the crystal's structure and ground state.", "A real form can lie above another if it is made at high pressure or temperature. DFT can also misrank two forms, as r²SCAN puts rutile above anatase, and hcp Co above bcc.", "The gap in r²SCAN is typically 20 to 30% too narrow, by our tests."], "caution": "Some of these results are doubtful; see the notes after them.", "values": {"infrared_active_lines": 17, "strongest_line_cm-1": 126, "its_intensity_km_per_mol": 65.9, "total_intensity_km_per_mol": 251, "highest_polar_longitudinal_frequency_cm-1": 367, "lines": [{"frequency_cm-1": 61, "symmetry": "Eg", "relative_intensity": null, "raman_active": true, "kinetic_energy": "K 52%, Si 48%"}, {"frequency_cm-1": 65, "symmetry": "Eg", "relative_intensity": null, "raman_active": true, "kinetic_energy": "K 87%"}, {"frequency_cm-1": 67, "symmetry": "Eu (⊥ c)", "relative_intensity": 1, "raman_active": false, "kinetic_energy": "K 71%, Si 29%"}, {"frequency_cm-1": 69, "symmetry": "Eu (⊥ c)", "relative_intensity": 1, "raman_active": false, "kinetic_energy": "K 92%"}, {"frequency_cm-1": 70, "symmetry": "A2g", "relative_intensity": null, "raman_active": false, "kinetic_energy": "K 100%"}, {"frequency_cm-1": 72, "symmetry": "B1g", "relative_intensity": null, "raman_active": true, "kinetic_energy": "K 85%, Si 15%"}, {"frequency_cm-1": 73, "symmetry": "Eg", "relative_intensity": null, "raman_active": true, "kinetic_energy": "K 88%"}, {"frequency_cm-1": 73, "symmetry": "B1u", "relative_intensity": null, "raman_active": false, "kinetic_energy": "K 100%"}, {"frequency_cm-1": 79, "symmetry": "A2u (∥ c)", "relative_intensity": 1, "raman_active": false, "kinetic_energy": "K 96%"}, {"frequency_cm-1": 79, "symmetry": "B2g", "relative_intensity": null, "raman_active": true, "kinetic_energy": "K 99%"}, {"frequency_cm-1": 79, "symmetry": "Eg", "relative_intensity": null, "raman_active": true, "kinetic_energy": "K 69%, Si 31%"}, {"frequency_cm-1": 81, "symmetry": "B2u", "relative_intensity": null, "raman_active": false, "kinetic_energy": "K 87%"}, {"frequency_cm-1": 83, "symmetry": "A1g", "relative_intensity": null, "raman_active": true, "kinetic_energy": "K 88%"}, {"frequency_cm-1": 84, "symmetry": "A2g", "relative_intensity": null, "raman_active": false, "kinetic_energy": "K 99%"}, {"frequency_cm-1": 87, "symmetry": "B2g", "relative_intensity": null, "raman_active": true, "kinetic_energy": "Si 53%, K 47%"}, {"frequency_cm-1": 88, "symmetry": "Eu (⊥ c)", "relative_intensity": 22, "raman_active": false, "kinetic_energy": "Si 55%, K 45%"}, {"frequency_cm-1": 95, "symmetry": "Eu (⊥ c)", "relative_intensity": 8, "raman_active": false, "kinetic_energy": "Si 51%, K 49%"}, {"frequency_cm-1": 95, "symmetry": "Eg", "relative_intensity": null, "raman_active": true, "kinetic_energy": "Si 65%, K 35%"}, {"frequency_cm-1": 96, "symmetry": "B1u", "relative_intensity": null, "raman_active": false, "kinetic_energy": "K 98%"}, {"frequency_cm-1": 97, "symmetry": "A1u", "relative_intensity": null, "raman_active": false, "kinetic_energy": "K 69%, Si 31%"}, {"frequency_cm-1": 100, "symmetry": "A2u (∥ c)", "relative_intensity": 8, "raman_active": false, "kinetic_energy": "K 93%"}, {"frequency_cm-1": 104, "symmetry": "B1g", "relative_intensity": null, "raman_active": true, "kinetic_energy": "K 87%"}, {"frequency_cm-1": 104, "symmetry": "B2u", "relative_intensity": null, "raman_active": false, "kinetic_energy": "Si 51%, K 49%"}, {"frequency_cm-1": 106, "symmetry": "A2g", "relative_intensity": null, "raman_active": false, "kinetic_energy": "K 88%"}, {"frequency_cm-1": 110, "symmetry": "Eu (⊥ c)", "relative_intensity": 0, "raman_active": false, "kinetic_energy": "K 68%, Si 32%"}, {"frequency_cm-1": 111, "symmetry": "Eg", "relative_intensity": null, "raman_active": true, "kinetic_energy": "K 83%, Si 17%"}, {"frequency_cm-1": 115, "symmetry": "B2u", "relative_intensity": null, "raman_active": false, "kinetic_energy": "K 70%, Si 30%"}, {"frequency_cm-1": 115, "symmetry": "B1g", "relative_intensity": null, "raman_active": true, "kinetic_energy": "K 95%"}, {"frequency_cm-1": 116, "symmetry": "A1u", "relative_intensity": null, "raman_active": false, "kinetic_energy": "Si 55%, K 45%"}, {"frequency_cm-1": 118, "symmetry": "B1u", "relative_intensity": null, "raman_active": false, "kinetic_energy": "Si 93%", "motion": "turns Si₄ groups"}, {"frequency_cm-1": 118, "symmetry": "Eu (⊥ c)", "relative_intensity": 0, "raman_active": false, "kinetic_energy": "K 67%, Si 33%"}, {"frequency_cm-1": 119, "symmetry": "A2u (∥ c)", "relative_intensity": 17, "raman_active": false, "kinetic_energy": "K 93%"}, {"frequency_cm-1": 121, "symmetry": "B2g", "relative_intensity": null, "raman_active": true, "kinetic_energy": "K 71%, Si 29%"}, {"frequency_cm-1": 121, "symmetry": "B1g", "relative_intensity": null, "raman_active": true, "kinetic_energy": "Si 68%, K 32%", "motion": "shifts Si₄ groups"}, {"frequency_cm-1": 121, "symmetry": "A2g", "relative_intensity": null, "raman_active": false, "kinetic_energy": "Si 68%, K 32%", "motion": "turns Si₄ groups"}, {"frequency_cm-1": 123, "symmetry": "Eg", "relative_intensity": null, "raman_active": true, "kinetic_energy": "Si 74%, K 26%", "motion": "turns Si₄ groups"}, {"frequency_cm-1": 126, "symmetry": "Eu (⊥ c)", "relative_intensity": 100, "raman_active": false, "kinetic_energy": "Si 73%, K 27%"}, {"frequency_cm-1": 126, "symmetry": "Eg", "relative_intensity": null, "raman_active": true, "kinetic_energy": "Si 58%, K 42%"}, {"frequency_cm-1": 128, "symmetry": "A1u", "relative_intensity": null, "raman_active": false, "kinetic_energy": "K 85%"}, {"frequency_cm-1": 130, "symmetry": "A1g", "relative_intensity": null, "raman_active": true, "kinetic_energy": "K 98%"}, {"frequency_cm-1": 133, "symmetry": "Eu (⊥ c)", "relative_intensity": 7, "raman_active": false, "kinetic_energy": "K 57%, Si 43%"}, {"frequency_cm-1": 135, "symmetry": "A1g", "relative_intensity": null, "raman_active": true, "kinetic_energy": "Si 86%", "motion": "turns Si₄ groups"}, {"frequency_cm-1": 135, "symmetry": "A2u (∥ c)", "relative_intensity": 88, "raman_active": false, "kinetic_energy": "K 58%, Si 42%"}, {"frequency_cm-1": 137, "symmetry": "Eg", "relative_intensity": null, "raman_active": true, "kinetic_energy": "K 60%, Si 40%"}, {"frequency_cm-1": 140, "symmetry": "B2u", "relative_intensity": null, "raman_active": false, "kinetic_energy": "K 94%"}, {"frequency_cm-1": 142, "symmetry": "B1u", "relative_intensity": null, "raman_active": false, "kinetic_energy": "K 95%"}, {"frequency_cm-1": 143, "symmetry": "Eg", "relative_intensity": null, "raman_active": true, "kinetic_energy": "K 57%, Si 43%"}, {"frequency_cm-1": 144, "symmetry": "Eu (⊥ c)", "relative_intensity": 98, "raman_active": false, "kinetic_energy": "K 66%, Si 34%"}, {"frequency_cm-1": 144, "symmetry": "B2g", "relative_intensity": null, "raman_active": true, "kinetic_energy": "K 83%, Si 17%"}, {"frequency_cm-1": 144, "symmetry": "A2g", "relative_intensity": null, "raman_active": false, "kinetic_energy": "K 81%, Si 19%"}, {"frequency_cm-1": 289, "symmetry": "B1g", "relative_intensity": null, "raman_active": true, "kinetic_energy": "Si 99%", "motion": "stretches Si–Si antisymmetrically"}, {"frequency_cm-1": 291, "symmetry": "B2g", "relative_intensity": null, "raman_active": true, "kinetic_energy": "Si 100%", "motion": "stretches Si–Si antisymmetrically"}, {"frequency_cm-1": 291, "symmetry": "A2u (∥ c)", "relative_intensity": 2, "raman_active": false, "kinetic_energy": "Si 100%", "motion": "stretches Si–Si antisymmetrically"}, {"frequency_cm-1": 292, "symmetry": "A1u", "relative_intensity": null, "raman_active": false, "kinetic_energy": "Si 99%", "motion": "stretches Si–Si antisymmetrically"}, {"frequency_cm-1": 298, "symmetry": "A1g", "relative_intensity": null, "raman_active": true, "kinetic_energy": "Si 100%", "motion": "stretches Si–Si antisymmetrically"}, {"frequency_cm-1": 298, "symmetry": "A2g", "relative_intensity": null, "raman_active": false, "kinetic_energy": "Si 99%", "motion": "stretches Si–Si antisymmetrically"}, {"frequency_cm-1": 299, "symmetry": "B1u", "relative_intensity": null, "raman_active": false, "kinetic_energy": "Si 100%", "motion": "stretches Si–Si antisymmetrically"}, {"frequency_cm-1": 302, "symmetry": "B2u", "relative_intensity": null, "raman_active": false, "kinetic_energy": "Si 99%", "motion": "stretches Si–Si antisymmetrically"}, {"frequency_cm-1": 362, "symmetry": "A2u (∥ c)", "relative_intensity": 8, "raman_active": false, "kinetic_energy": "Si 100%", "motion": "stretches Si–Si"}, {"frequency_cm-1": 363, "symmetry": "B2g", "relative_intensity": null, "raman_active": true, "kinetic_energy": "Si 100%", "motion": "stretches Si–Si"}, {"frequency_cm-1": 363, "symmetry": "A1u", "relative_intensity": null, "raman_active": false, "kinetic_energy": "Si 100%", "motion": "stretches Si–Si"}, {"frequency_cm-1": 364, "symmetry": "B1g", "relative_intensity": null, "raman_active": true, "kinetic_energy": "Si 100%", "motion": "stretches Si–Si"}, {"frequency_cm-1": 365, "symmetry": "Eu (⊥ c)", "relative_intensity": 20, "raman_active": false, "kinetic_energy": "Si 100%", "motion": "stretches Si–Si"}, {"frequency_cm-1": 365, "symmetry": "Eg", "relative_intensity": null, "raman_active": true, "kinetic_energy": "Si 100%", "motion": "stretches Si–Si"}, {"frequency_cm-1": 367, "symmetry": "Eg", "relative_intensity": null, "raman_active": true, "kinetic_energy": "Si 100%", "motion": "stretches Si–Si"}, {"frequency_cm-1": 367, "symmetry": "Eu (⊥ c)", "relative_intensity": 0, "raman_active": false, "kinetic_energy": "Si 100%", "motion": "stretches Si–Si"}, {"frequency_cm-1": 487, "symmetry": "B2u", "relative_intensity": null, "raman_active": false, "kinetic_energy": "Si 100%", "motion": "stretches Si–Si symmetrically"}, {"frequency_cm-1": 487, "symmetry": "A2g", "relative_intensity": null, "raman_active": false, "kinetic_energy": "Si 100%", "motion": "stretches Si–Si symmetrically"}, {"frequency_cm-1": 487, "symmetry": "B1u", "relative_intensity": null, "raman_active": false, "kinetic_energy": "Si 100%", "motion": "stretches Si–Si symmetrically"}, {"frequency_cm-1": 487, "symmetry": "A1g", "relative_intensity": null, "raman_active": true, "kinetic_energy": "Si 100%", "motion": "stretches Si–Si symmetrically"}]}, "structure": {"origin_choice": 2, "cell": {"a": 10.585, "c": 17.207}, "sites": [["K", "16e", 0.1427, 0, 0.25], ["K", "16f", 0.1221, 0.3721, 0.125], ["Si", "32g", 0.0614, 0.1531, 0.4242]], "relaxed_in": "r²SCAN", "starting_structure": "a calculated one from the Materials Project"}, "ground_state": {"method": "r²SCAN", "program": "dft", "energy_above_hull_meV_per_atom": 15, "magnetic_order": "none"}, "notes_on_the_results": {"notes": ["The second strongest line, at 144 cm⁻¹, is 98% as strong as the strongest, so a small error could make them change places.", "The Born charges, as means over directions and each element's atoms, are 1.12 for K and −1.12 for Si. A line's dipole needn't follow from the mean Born charges, since their principal values run from 0.76 to 1.46 for K and from −1.76 to −0.70 for Si.", "The remaining notes are on the crystal's structure and ground state.", "The crystal lies 15 meV per atom above another structure of this formula, a measured one (COD 8102921) in space group P-43n."]}, "run_times": {"this_property": ["r²SCAN DFPT Γ-point phonons, permittivity and Born charges with their ground state (32 atoms, 16 k-points, further k-points of its own for the field's response): 26 min on 4 vCPUs (AMD EPYC 7571)."]}}